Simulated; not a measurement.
{"title": "Dissociative adsorption, on bare cubic TaN(100), distorted: Si₂Cl₆ dissociates at its bond to SiCl₃", "sort": "dissociative adsorption", "process": "Steps of this sort occur in chemical vapour and atomic layer deposition. These molecules and this surface are one of many combinations that were calculated for comparison, and need not be a working process.", "equation": "Si₂Cl₆ → SiCl₃* + SiCl₃*", "notation": "A star marks what is bound to the surface. SiCl₃ is trichlorosilyl.", "surface": "bare cubic TaN(100), distorted", "molecules": ["Si₂Cl₆, hexachlorodisilane (HCDS)"], "series": [{"series": "on several surfaces: Si₂Cl₆ dissociates at its bond to SiCl₃", "what_changes": "the surface", "here": "bare cubic TaN(100), distorted"}], "method": {"slab": "The slab was cut from the bulk crystal, with 3 atomic layers. The lowest is held at the bulk's places. The best arrangements from annealing with the learned potential PET-MAD-S were at most 0.01 eV lower in DFT. The cell has r²SCAN+rVV10's own lattice constants. Real cubic TaN has vacancies. This perfect, thin slab distorts, which lifts one top N in four and lowers the energy by about 0.17 eV for each top Ta. That pattern is this cell's, not a measured one, and an adsorbate can change it. For this record DFT relaxed all but the 32 held atoms of the slab's 96 (Ta₄₈N₄₈), in a periodic cell of 12.41 by 12.41 Å at 90° (1.54 nm²) that is 22.5 Å high.", "dft": "Plane-wave PAW DFT in our DFT code, with a cutoff of 510 eV (around which the plane waves fade out), a 3×3 mesh of k-points centred on Γ, Gaussian smearing of 0.2 eV and a dipole correction. Each gas is one molecule in a box, at the same cutoff. Structures were converged on r²SCAN+rVV10's own forces, to 0.03 eV/Å unless a doubt says otherwise, by our optimiser, in which a learned potential only chooses the next point. Each energy is then a single point with a search for lower electronic states, magnetic ones included. The values in rev-vdW-DF2 and RPBE are such single points on r²SCAN+rVV10's structures, and not those methods' own minima or saddles. RPBE has no dispersion term, so can put a state that dispersion binds, as it does a large adsorbed molecule, far too high.", "search": "Paths were searched with the potential PET-MAD (PET-MAD-S 1.6, learned from r²SCAN without spin), with D3(BJ) added. From 9 choices of reacting atoms it relaxed 328 poses with the bonds half made, tried to climb from 22 of them to saddles, and drove the bonds from 30 other starts, and found 9 paths, repeats included. The choices were of these sorts: with the molecule's Si brought to an N atom bonded to five Ta, and its Si to a Ta atom bonded to five N; over one Ta atom; with the molecule's Si brought to a Ta atom bonded to five N, and its Si to a Ta atom bonded to five N; with only the ligand brought to a Ta atom bonded to five N. A second learned potential made 125 further searches for saddles and relaxed 200 poses of the adsorbed gas. 4 of the lowest paths were then tried in DFT. A path, or another reaction altogether, may exist.", "zero_point_terms": "They are harmonic, from the vibrations of 18 atoms at and around the reacting bonds, with all the others held. Each is for r²SCAN+rVV10's own states, and needn't suit a method whose value is between others.", "warnings": "The optimiser's points go through the program's interface for dynamics, which can warn of a trajectory's energy whenever the search jumps to an unrelated structure. A real change of electronic state at a given structure shows against its single point, and is then listed as a doubt."}, "known_errors": ["This sort of step missed our check against measurements. Against 10 barriers from the gas to the dissociation of H₂, CH₄ and NH₃ on elemental metals, derived from experiments, r²SCAN+rVV10 was off by 0.34 eV on average (55% of their mean size), and too low in 9. Of 24 differences over 0.3 eV between those cases, r²SCAN+rVV10 had the right sign in 24, and was off by 0.26 eV (35%) on average. Most of the references are for a rigid face, where ours relaxes. That of H₂ on Ru is on the way in from the gas, where ours is a later saddle. No precursor was checked.", "In 97 random steps of this kind, searched with one potential, a second search with twice the tries found a path more than 0.1 eV lower, or one with no barrier, in 16, where barriers averaged 0.9 eV. Three slower ones hadn't ended, and neither search can find a mechanism that wasn't among its routes.", "On our structures, mostly of non-metals, VASP's single points repeated 133 of r²SCAN+rVV10's barriers to 0.008 eV on average (1% of their mean size), and 159 reaction energies to 0.012 eV (1%). A finer k-mesh moved such values by under 0.01 eV on average (under 1%), and by 0.17 eV at most.", "This face's energies depend on the slab's thickness. Molecules and reactions weren't tested so. ", "Energies are electronic ones, extrapolated to no smearing, with no zero-point, thermal or entropy terms and no spin–orbit coupling. They hold for this slab and coverage, and the slab's size wasn't varied for this case."], "doubts": ["Some of these results are doubtful; see the notes after them."], "reacting_bonds": {"where_the_product's_search_began": "with the molecule's Si brought to a Ta atom bonded to five N, and its Si to a Ta atom bonded to five N", "bonds_to_break": ["Si97–Si99"], "pairs_that_the_search_drew_together": ["Si97–Ta74", "Si99–Ta73"]}, "outcome": "No path for this step was found, so the barrier is unknown. One search ended thus: “The search hadn't ended after 172 DFT calculations.” The product is the lowest that a separate search with the potential found, relaxed by DFT.", "values": [{"quantity": "barrier", "definition": "No path was found.", "eV": null}, {"quantity": "adsorption energy", "definition": "The energy of the adsorbed complex less that of the reactants apart. It's negative where the gas binds. Only places near the reacting sites were searched. In that state Cl98–Si99 is already 24% longer than in the gas, so the molecule is partly split, and a whole one may bind far less.", "eV": null, "withheld_because": ["In the adsorbed complex one Si atom is bonded to a surface N, its three Cl atoms are on Ta, 2.5 Å from it, and Si–Si has lengthened to 2.77 Å. So it isn't the whole molecule's state."]}, {"quantity": "reaction energy", "definition": "The energy of the surface after the step less that of the reactants apart. It's negative where the step releases energy.", "eV": {"r²SCAN+rVV10": -4.7, "rev-vdW-DF2": -4.42, "RPBE": -2.19}, "agreement": "The slab's 2 methods with dispersion agree on the sign, and span 0.28 eV, or 6% of r²SCAN+rVV10's value. RPBE, without dispersion, has the same sign as r²SCAN+rVV10.", "zero_point_term_to_add_eV": {"r²SCAN+rVV10": 0.03}}], "notes": ["In rev-vdW-DF2 the atoms' moments differ much from r²SCAN+rVV10's in the surface before the step, the adsorbed complex and the surface after the step.", "In RPBE the atoms' moments differ much from r²SCAN+rVV10's in the surface before the step, the adsorbed complex and the surface after the step."], "states": {"about": "All of these are r²SCAN+rVV10's, unless a key names another method. An atom's number is its place in the cell, and a bonded neighbour is any atom within about 1.3 times the sum of the covalent radii, which at a saddle can be a mere contact. Energies count from the surface before the step, with any arriving gas far away. Atoms' moments are Hirshfeld's. Where a molecule has no bound empty level, its LUMO is a state of its box. A d band's centre is taken from 10 eV below the Fermi level to 5 eV above. The dipole is the whole cell's, and is positive where its positive end is on top.", "in_order": [{"state": "the surface before the step", "is": "a minimum", "bonded_neighbours_Å": {"Ta73": "N57 2.12, N92 2.15, N89 2.19, N88 2.20, N85 2.37", "Ta74": "N58 2.12, N90 2.15, N89 2.19, N86 2.20, N85 2.38"}, "bader_charges_e": {"Ta73": 1.82, "Ta74": 1.82}, "moments_muB": {"cell": 0.12, "Ta73": -0.02, "Ta74": -0.01}, "work_function_eV": 3.34, "d_band_centres_from_the_fermi_level_eV": {"Ta73": -0.02, "Ta74": -0.02}, "dipole_e_Å": 0.33}, {"state": "the arriving gas", "is": "a molecule of Si₂Cl₆", "lengths_Å": {"Si97–Si99": 2.33}, "bonded_neighbours_Å": {"Si97": "Cl103 2.03, Cl102 2.03, Cl104 2.03, Si99 2.33", "Si99": "Cl98 2.03, Cl101 2.03, Cl100 2.03, Si97 2.33"}, "bader_charges_e": {"Si97": 2.27, "Si99": 2.27}, "homo_lumo_gap_eV": {"r²SCAN+rVV10": 6.07}}, {"state": "the adsorbed complex", "is": "a minimum off the path, the lowest that was found with the gas whole, which may lie at another site", "energy_eV": -5.15, "lengths_Å": {"Si97–Si99": 2.77, "Si99–N91": 1.78, "Cl98–Ta75": 2.49}, "bonded_neighbours_Å": {"Ta75": "N87 2.23, N90 2.23, N59 2.25, N91 2.26, N86 2.30, Cl98 2.49", "N91": "Si99 1.78, Ta76 2.22, Ta80 2.24, Ta79 2.24, Ta75 2.26", "Si97": "Cl102 2.07, Cl104 2.27, Cl103 2.28, Si99 2.77, Ta76 2.78", "Cl98": "Ta75 2.49, Si99 2.52", "Si99": "N91 1.78, Cl101 2.48, Cl100 2.51, Cl98 2.52, Si97 2.77"}, "bader_charges_e": {"Ta75": 1.89, "N91": -1.92, "Si97": 1.53, "Cl98": -0.67, "Si99": 1.47, "sum over the atoms from the gas": -1.18}, "moments_muB": {"cell": -0.16, "Ta75": 0.0, "N91": 0.0, "Si97": 0.0, "Cl98": 0.0, "Si99": 0.0}, "work_function_eV": 4.22, "dipole_e_Å": -0.4, "other_bonds_since_the_reactants": "Ta72–Cl104, Ta73–Cl103, Ta75–Cl98, Ta76–Si97, Ta79–Cl101, Ta80–Cl100 and N91–Si99 formed, and Ta48–N91 parted"}, {"state": "the surface after the step", "is": "a minimum", "energy_eV": -4.7, "lengths_Å": {"Si97–Si99": 4.53, "Si97–Ta74": 2.6, "Si99–Ta73": 2.59}, "bonded_neighbours_Å": {"Ta73": "N89 2.21, N92 2.24, N88 2.24, N85 2.27, N57 2.27, Si99 2.59", "Ta74": "N89 2.17, N90 2.20, N86 2.25, N58 2.26, N85 2.31, Si97 2.60", "Si97": "Cl104 2.06, Cl103 2.20, Cl102 2.21, Ta74 2.60", "Si99": "Cl100 2.06, Cl101 2.21, Cl98 2.22, Ta73 2.59"}, "bader_charges_e": {"Ta73": 1.8, "Ta74": 1.82, "Si97": 1.65, "Si99": 1.64, "sum over the atoms from the gas": -1.22}, "moments_muB": {"cell": 0.16, "Ta73": 0.0, "Ta74": 0.0, "Si97": 0.0, "Si99": 0.0}, "work_function_eV": 3.88, "cell's_moment_by_method_muB": {"r²SCAN+rVV10": 0.2, "rev-vdW-DF2": 0.0, "RPBE": 0.1}, "dipole_e_Å": -0.14, "other_bonds_since_the_reactants": "Ta70–Cl103, Ta75–Cl102, Ta76–Cl101 and Ta77–Cl98 formed"}]}, "structures": {"about": "Positions in Å of the reacting groups and the atoms that hold them, with the vacuum along +z. The slab is periodic in its plane, so two bonded atoms may be printed a cell apart. The minima and saddles are r²SCAN+rVV10's.", "the surface before the step": "N57 10.85 4.83 8.15; N58 10.85 7.58 8.15; Ta70 7.63 7.64 10.24; Ta73 10.99 4.54 10.24; Ta74 10.99 7.87 10.24; Ta75 10.99 10.74 10.24; Ta76 10.98 1.67 10.24; Ta77 13.84 4.57 10.22; N85 9.30 6.20 10.35; N86 9.32 9.31 10.35; N88 9.32 3.10 10.35; N89 12.38 6.20 10.54; N90 12.44 9.31 10.92; N92 12.43 3.10 10.92", "the surface after the step": "N57 10.85 4.84 8.04; N58 10.89 7.58 8.05; Ta70 7.66 7.68 10.28; Ta73 10.90 4.59 10.29; Ta74 10.93 7.84 10.30; Ta75 10.93 10.81 10.26; Ta76 10.94 1.59 10.26; Ta77 13.91 4.72 10.26; N85 9.30 6.20 10.34; N86 9.25 9.34 10.28; N88 9.26 3.08 10.35; N89 12.37 6.23 10.52; N90 12.52 9.32 10.60; N92 12.53 3.07 10.43; Si97 10.31 8.42 12.75; Cl98 13.59 4.41 12.95; Si99 11.41 4.03 12.76; Cl100 10.78 4.50 14.67; Cl101 11.15 1.84 12.88; Cl102 10.47 10.62 12.86; Cl103 8.15 8.00 12.93; Cl104 10.96 7.99 14.66"}, "notes_on_the_results": {"doubts": ["The program warned of the electronic state or energy of the adsorbed complex (changed order).", "The program warned of the electronic state or energy of the surface after the step (changed order, unconfirmed state)."]}, "run_times": ["search for the step's paths with the learned potential PET-MAD and D3(BJ), 2 runs (104 atoms): 3,290 to 8,549 s each on 16 vCPUs (AMD EPYC, Intel Xeon).", "first guesses at the step's saddles with the learned potential PET-MAD and D3(BJ), 2 runs (104 atoms): 250 to 281 s each on 16 vCPUs (Intel Xeon).", "searches for saddles and their ends with a learned potential, and not DFT, 6 runs (104 atoms): 4 to 481 s each on one shared H100.", "turning groups about their bonds, with no energies, 2 runs: 3 s each on 4 vCPUs (AMD EPYC, Intel Xeon).", "relaxations with a learned potential, and not DFT, 3 runs (104 atoms): 38 to 67 s each on one shared H100.", "checks of the proposed structures with the learned potential PET-MAD and D3(BJ), 3 runs (104 atoms): 28 to 516 s each on 8 vCPUs (AMD EPYC, Intel Xeon).", "r²SCAN+rVV10 relaxation in our DFT code, with the learned potential PET-MAD choosing the steps (96 atoms): 618 s on 16 vCPUs (AMD EPYC).", "a run of our DFT code that needed more memory (96 atoms): 10,564 s on 16 vCPUs (AMD EPYC).", "r²SCAN+rVV10 single point in our DFT code, with a search for lower electronic states, 7 runs (96 to 104 atoms): 2,333 to 5,303 s each on 32 vCPUs (AMD EPYC, Intel Xeon 6975P-C).", "r²SCAN+rVV10 relaxation of a molecule in our DFT code, with the learned potential PET-MAD choosing the steps (8 atoms): 21 s on 8 vCPUs (AMD EPYC).", "r²SCAN+rVV10 single point of a molecule in our DFT code, with a search for lower electronic states (8 atoms): 29 s on 8 vCPUs (AMD EPYC).", "r²SCAN+rVV10 search for saddles and their ends in our DFT code, with the learned potential PET-MAD choosing the steps, 2 runs (104 atoms): 54,066 to 55,300 s each on 32 vCPUs (AMD EPYC, Intel Xeon).", "r²SCAN+rVV10 relaxation in our DFT code, with the learned potential PET-MAD choosing the steps, 6 runs (104 atoms): 4,968 to 12,739 s each on 32 vCPUs (AMD EPYC, Intel Xeon).", "search for the lowest product with the learned potential PET-MAD and D3(BJ) (104 atoms): 384 s on 16 vCPUs (AMD EPYC).", "rev-vdW-DF2 single point of a molecule in our DFT code, with a search for lower electronic states (8 atoms): 17 s on 8 vCPUs (AMD EPYC).", "RPBE single point of a molecule in our DFT code, with a search for lower electronic states (8 atoms): 11 s on 8 vCPUs (AMD EPYC).", "rev-vdW-DF2 single point in our DFT code, with a search for lower electronic states, 4 runs (96 to 104 atoms): 356 to 1,088 s each on 32 vCPUs (AMD EPYC, AMD EPYC 9755, Intel Xeon).", "RPBE single point in our DFT code, with a search for lower electronic states, 4 runs (96 to 104 atoms): 631 to 2,043 s each on 32 vCPUs (AMD EPYC, AMD EPYC 9755, Intel Xeon, Intel Xeon 6975P-C).", "r²SCAN+rVV10 force constants by finite differences in our DFT code, 3 runs (104 atoms): 14,616 to 19,935 s each on 32 vCPUs (AMD EPYC 9755, Intel Xeon).", "r²SCAN+rVV10 force constants by finite differences in our DFT code (8 atoms): 207 s on 8 vCPUs (AMD EPYC).", "r²SCAN+rVV10 force constants by finite differences in our DFT code (96 atoms): 5,076 s on 16 vCPUs (Intel Xeon)."]}